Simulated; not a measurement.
{"formula": "Ru2Ga13", "space_group": "P-1", "property": "Bader charges", "method": {"name": "r²SCAN, with Bader's analysis of the density", "program": "our DFT code", "known_error": "In our tests on over 100 crystals, our DFT code's and VASP's mean charges of an element differed by 0.01 e in the median, and by about 0.3 e at most, in perchlorates, where our DFT code's match a calculation with all the electrons."}, "notes": ["Sites are numbered by element in the order of the structure's list, and are given only where an element's atoms differ by 0.05 e or more.", "A Bader charge is not an oxidation state: in a salt it's usually smaller, and in an alloy it also counts how the atoms share the space.", "Our own script averages the atoms' charges, and gives any maximum of the density on a bond between two like atoms of a non-metal or metalloid to those atoms.", "Electrons between the atoms, as in an electride, count as an atom's unless the density has a maximum there."], "structure": {"cell": {"a": 5.13, "b": 6.977, "c": 7.194, "alpha": 103.81, "beta": 91.34, "gamma": 90.54}, "sites": [["Ru", "2i", 0.2636, 0.9062, 0.7161], ["Ga", "1a", 0, 0, 0], ["Ga", "2i", 0.01, 0.8218, 0.3738], ["Ga", "2i", 0.225, 0.5293, 0.1159], ["Ga", "2i", 0.2309, 0.2471, 0.3045], ["Ga", "2i", 0.24, 0.5437, 0.7238], ["Ga", "2i", 0.4953, 0.2023, 0.608], ["Ga", "2i", 0.5049, 0.8153, 0.0204]], "relaxed_in": "r²SCAN", "starting_structure": "a calculated one from the Alexandria database"}, "values": {"mean_charges_e": {"Ru": -0.78, "Ga": 0.12}, "charges_of_unlike_sites_e": {"Ga1": 0.29, "Ga2": 0.2, "Ga3": -0.16, "Ga4": 0.11, "Ga5": 0.16, "Ga6": 0.14, "Ga7": 0.19}, "mean_basin_volumes_Å3": {"Ru": 18.6, "Ga": 16.4}}, "ground_state": {"method": "r²SCAN", "program": "our DFT code", "energy_above_hull_meV_per_atom": 85, "magnetic_order": "none"}, "run_times": {"this_property": ["Our DFT code, r²SCAN single point with Bader charges (15 atoms, 350 k-points): 63 s on 16 vCPUs (Intel Xeon)."]}}